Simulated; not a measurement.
{"formula": "C4H5N2SCl", "space_group": "Cmcm", "property": "relaxed structure and formation energy", "method": {"name": "r²SCAN+rVV10", "program": "dft", "known_error": "On molecular and organic crystals with hydrogen in our tests, none with a Hubbard U, it put 14 formation energies 0.1 eV per atom below their measured enthalpies, and made volumes 5% too small, on average. Its competing phases and elements may have used any of our builds. Put on one zero, their energies agreed within 0.13 meV per atom in nine of ten, but about one magnetic run in fifty ended in another state."}, "notes": ["The hull is built from a list of measured and predicted phases of these elements, in the same method. Most of those were relaxed by a learned potential and then loosely by DFT, which in a few left the potential's cell as it was.", "The formation energy leaves out zero-point energy, which matters with so much hydrogen, and in our tests those of compounds rich in N–H bonds lay 0.06 to 0.19 eV per atom below their measured enthalpies.", "The cohesive energy is relative to free atoms, and not to free molecules.", "An organic compound can lie far above the hull and still keep, since its bonds change only over high barriers.", "A label such as C1 counts that element's sites, in the structure's order.", "The formation energy is relative to graphite, H₂ molecules, N₂ molecules, orthorhombic S₈ and Cl₂ molecules.", "Our list of phases has no other structure of this formula, so none was compared.", "In a crystal of molecules, the gap in r²SCAN+rVV10 was typically 35 to 45% narrower than by G₀W₀ in our tests."], "caution": "Some of these results are doubtful; see the notes after them.", "values": {"formation_energy_eV_per_atom": -0.151, "energy_above_hull_meV_per_atom": 220, "cohesive_energy_eV_per_atom": 4.5, "band_gap_eV": 2.2, "gap_is_direct": true, "least_direct_gap_eV": 2.2, "density_g_per_cm3": 1.51, "volume_Å3_per_atom": 12.6, "magnetic_order": "none", "dimensions_of_bonding": 0, "is_polar": false, "nearest_neighbours_Å": {"H–N": 1.05, "C–H": 1.08, "C–N": 1.33, "C–S": 1.65, "H–Cl": 1.98}, "neighbours": {"C1": "1 H at 1.08 Å and 2 C at 1.38 Å (C–C–C 116°)", "C2": "2 N at 1.37 Å (113° apart) and 1 S at 1.65 Å", "C3": "1 H at 1.09 Å, 1 N at 1.33 Å and 1 C at 1.38 Å (N–C–C 121°)", "H1 and H2": "1 C at 1.08 to 1.09 Å", "H3": "1 N at 1.05 Å, facing 1 Cl at 1.98 Å (N–H···Cl 164°)", "N": "1 H at 1.05 Å and 2 C at 1.33 and 1.37 Å (C–N–C 125°)", "S": "1 C at 1.65 Å", "Cl": "2 H at 1.98 Å (156° apart)"}, "lowest_mixture_of_other_formulas": [{"formula": "NH4Cl", "space_group": "P-43m", "share_of_atoms": 0.462, "formation_energy_eV_per_atom": -0.706, "structure_is_from": "the Materials Project"}, {"formula": "C", "share_of_atoms": 0.308}, {"formula": "(NH4)2S5", "space_group": "P2_1/c", "share_of_atoms": 0.144, "formation_energy_eV_per_atom": -0.3, "structure_is_from": "the Materials Project"}, {"formula": "N2", "space_group": "P4_2/mnm", "share_of_atoms": 0.058, "formation_energy_eV_per_atom": -0.047, "structure_is_from": "the Materials Project"}, {"formula": "S", "share_of_atoms": 0.029}], "energy_above_that_mixture_meV_per_atom": 220}, "measured": ["Measured at 295 K: a = 8.017 Å, b = 12.911 Å and c = 6.542 Å (Owczarzak et al., CrystEngComm, 2013; COD 7209797). The relaxed volume is 3.2% smaller. In the measured cell, the relaxed fractional coordinates put every atom but H within 0.06 Å of its measured place, and every H within 0.28 Å. A measured place of H is often rough, above all where it was found with X-rays, which hardly see H and put it too near the atom that it is bonded to.", "Measured: volume 13.02 Å³/atom (295 K, diffraction)."], "structure": {"cell": {"a": 8.011, "b": 12.893, "c": 6.345}, "sites": [["C", "4c", 0, 0.0625, 0.25], ["C", "4c", 0, 0.2809, 0.25], ["C", "8g", 0.1461, 0.1191, 0.25], ["H", "4c", 0, -0.0216, 0.25], ["H", "8g", 0.2306, 0.5842, 0.25], ["H", "8g", 0.2577, 0.2609, 0.25], ["N", "8g", 0.1429, 0.2224, 0.25], ["S", "4c", 0, 0.4091, 0.25], ["Cl", "4c", 0, 0.7926, 0.25]], "relaxed_in": "r²SCAN+rVV10", "before_relaxation": {"source": "a measured one from the Crystallography Open Database", "space_group": "Cmcm", "cell": {"a": 8.017, "b": 12.911, "c": 6.542}, "sites": [["C", "4c", 0, 0.0666, 0.25], ["C", "4c", 0, 0.2829, 0.25], ["C", "8g", 0.1462, 0.122, 0.25], ["H", "4c", 0, 0, 0.25], ["H", "8g", 0.217, 0.593, 0.25], ["H", "8g", 0.227, 0.253, 0.25], ["N", "8g", 0.1416, 0.2246, 0.25], ["S", "4c", 0, 0.4096, 0.25], ["Cl", "4c", 0, 0.7943, 0.25]]}}, "notes_on_the_results": {"notes": ["DFT reaches this structure both by itself and after a learned potential has taken the relaxation's first steps. No distortion of lower symmetry was looked for, except any that an order of spins or orbitals brings, so the crystal may be unstable against one.", "In a separate calculation of its elastic constants at 0 K, a strain lowered the structure's energy, so it came out mechanically unstable. These values are for it undistorted.", "The strongest bonds, judged by their lengths, form separate C₄H₅N₂S groups and single Cl atoms, and the shortest contact between those is H–Cl at 1.98 Å. Between atoms other than H it is N–Cl at 3.00 Å.", "The relaxed crystal is itself among the listed phases, and the Materials Project or the COD lists a sample in its space group.", "No moments survive from a start with parallel spins.", "The band gap is direct, at Γ."]}, "run_times": {"relaxation_and_ground_state": ["The learned potential PET-MAD, first guess at the structure, which DFT may not use (26 atoms): 19 s on 4 vCPUs (AMD EPYC).", "r²SCAN+rVV10 single point, 2 runs (26 atoms, 36 k-points, spin-polarised): 6 to 7 s each on 16 vCPUs (AMD EPYC).", "r²SCAN+rVV10 relaxation, 4 runs (26 atoms): from 8 s (3×3×3 k-mesh, 6 steps) to 16 s (36 k-points, 11 steps) on 16 vCPUs (AMD EPYC), summing to 44 s.", "r²SCAN+rVV10 single point with band energies (26 atoms, 36 k-points, bands at 51 k-points): 6 s on 16 vCPUs (AMD EPYC).", "r²SCAN+rVV10 single point with band energies (26 atoms, 36 k-points, bands at 4 k-points): 11 s on 4 vCPUs (AMD EPYC).", "Together these used 19 vCPU-minutes."]}}